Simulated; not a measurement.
{"formula": "RbNiIrCl6", "space_group": "P312", "property": "Mössbauer parameters", "of": {"nucleus": "193Ir"}, "method": {"name": "r²SCAN+rVV10", "program": "dft", "known_error": "These runs use the DFT code's usual PAW data, as the ground state did."}, "notes": ["The hyperfine field rests on the calculated magnetic order, leaves out its orbital and dipolar parts, which can be as large, and isn't given as a value. It has hardly been tested at this nucleus, and may be several times off.", "Spin–orbit coupling is left out, which can move the gradients at and beside Ir. In our tests it moved some heavy elements' by next to nothing, and Bi's in Bi₂Se₃ by over half.", "The gradients are those of the magnetic state, whose order, uneven filling of the orbitals or slight distortion can give a site a gradient or an asymmetry that the structure's symmetry forbids.", "The remaining notes are on the crystal's structure and ground state.", "In our tests on five chlorides and bromides, the gap in r²SCAN with a U was up to 1.5 eV too narrow.", "With spin–orbit coupling a gap in r²SCAN+U+rVV10 is usually too narrow, so it needn't be nearer the real one than the gap without.", "r²SCAN+U+rVV10 can choose the wrong magnetic order, or give one to a crystal that really has none."], "caution": "The crystal's structure or ground state is in some doubt; see the notes after the results.", "values": {"sites": {"Ir": {"isomer_shift_mm_per_s": -1.93, "quadrupole_splitting_mm_per_s": 0.3, "Vzz_1e21_V_per_m2": 1.94, "asymmetry": 0, "Vzz_axis": "along c", "contact_hyperfine_field_T": null}}}, "structure": {"cell": {"a": 6.133, "c": 7.384}, "sites": [["Rb", "1a", 0, 0, 0], ["Ni", "1d", "1/3", "2/3", 0.5], ["Ir", "1f", "2/3", "1/3", 0.5], ["Cl", "6l", 0.363, 0.0072, 0.6805]], "relaxed_in": "r²SCAN+U+rVV10 (U = 2.4 eV on Ni)", "starting_structure": "a calculated one from the Alexandria database"}, "ground_state": {"method": "r²SCAN+U+rVV10", "program": "dft", "energy_above_hull_meV_per_atom": 34, "magnetic_order": "ferromagnetic", "kind_of_order_is_decided_in_this_method": false}, "notes_on_the_results": {"notes": ["The parameters are for atoms at rest. Velocities are for the γ ray of 73 keV. They are calculated without the U, on the structure and in the magnetic order that r²SCAN+U+rVV10 gave. The splitting has the sign of eQVzz, for the ground level's tabulated quadrupole moment Q of +751 mb (Stone, IAEA, INDC(NDS)-0833, 2021).", "At Ir the calculation gives a contact hyperfine field of −6.9 T, counted as positive along the crystal's net spin moment.", "By Löwdin's projections in the DFT code, Ir's d orbitals hold 7.65 electrons, and dxy + dx²−y² − (dxz + dyz)/2 − dz² is +0.01, with z along the axis of Vzz. These counts move charge from anions to cations, so they compare only between sites with like neighbours, and to about 0.03 electron. A positive imbalance makes Vzz more positive, but uneven p orbitals, which aren't counted, often outweigh it.", "The isomer shift is against Ir metal, from the density at the nucleus by a straight line that is fitted to the measured shifts of 7 sites. So few sites make the known error itself unsure, and five of them are complex ions, which we calculated in salts of our own choice.", "The remaining notes are on the crystal's structure and ground state.", "The magnetic order is undecided, since the lowest states are too close to rank with confidence."]}, "run_times": {"this_property": ["r²SCAN+rVV10 single point with electric field gradients (9 atoms, 180 k-points, spin-polarised): 1.8 min on 4 vCPUs (Intel Xeon).", "r²SCAN+rVV10 single point, 2 runs (9 atoms, spin-polarised): 22 s (48 k-points) and 42 s (180 k-points) on 4 vCPUs (Intel Xeon).", "r²SCAN+rVV10 single point (9 atoms, 180 k-points, spin-polarised): 2.3 min on 4 vCPUs (Intel Xeon).", "Together these used 21 vCPU-minutes."]}}